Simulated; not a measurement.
{"molecule": "SnH2Br", "what": "The cross section and rate for the ionisation of bromodihydridotin by electrons, with its polarisability, in the gas", "formula": "H2BrSn", "about": "Each species is calculated as one molecule in vacuum, in its lowest form found. Molecules are chosen to fill series, and some have never been made.", "series": ["The ions of MH2Br, in the gas", "The ions of SnBrX2, in the gas", "The ions of SnH2X, in the gas", "The ions of SnHₙBr, in the gas", "The ions of SnH₃₋ₙBrₙ, in the gas", "The ions of SnH2Brₙ, in the gas"], "method": {"structure": "The lowest form found of the neutral, a doublet, from starts that the learned potential OrbMol-v2 proposed. It was relaxed in ωB97X-D3(BJ), in PySCF.", "cross_section": "The binary-encounter-Bethe (BEB) model of Kim and Rudd (Phys. Rev. A 50, 3954), a formula with no fitted constant, on the binding and kinetic energies of Hartree–Fock orbitals from PySCF 2.15.1. Those are in def2-TZVP. The level with the largest share (93%) of the orbital that ωB97X-D3(BJ)'s ion lacks is moved to ωB97M-V's vertical ionisation energy, as is any that lies above that, and the others keep Hartree–Fock's energies, which are often too deep. The rates depend strongly on those levels, so they're rougher than the peak. It's the total over all the ions that a collision gives, but leaves out excitation followed by autoionisation. Orbitals of like energies are listed together. Atoms beyond Ne have that basis uncontracted, and SBKJC core potentials, after Huo and Kim (Chem. Phys. Lett. 319, 576). Ionisation from those cores is left out.", "on_G₀W₀'s_levels": "The same sum, on ωB97X-D3(BJ)'s orbitals in that basis, with their binding energies from PySCF's G₀W₀ (density-fitted, by analytic continuation), and with no level moved. Each estimates a band of the photoelectron spectrum, without spin–orbit coupling, though beyond about 20 eV a real band often breaks up into satellites. Levels that DFT puts deeper than 40 eV only keep DFT's energies, and are marked so. A level's make-up is Löwdin's, in the free atoms' orbitals. Each spin has levels of its own, which only roughly stand for the ion's multiplets.", "dipole_and_polarisability": "ωB97M-V without its VV10 term, in PySCF, with all electrons in x2c-TZVPPall and diffuse functions. The polarisability is the electronic part alone, from the dipole in small static fields."}, "checks_against_measurements": ["On 13 measured peak cross sections of main-group molecules (etchants, CO2 and halides of Si, Ga, Ge and Sn), BEB on Hartree–Fock's levels is off by a mean of 1.54 Å² (20.6%), and it misses the limits that were set beforehand (20% in values, 50% in their differences, and 85% of those with the right sign). Its mean signed error is -9.8%, and its largest is 3.71 Å². Its differences between related molecules are 38% off, and 10 of the 11 that are clearly not zero have the right sign. On those 13, BEB on G₀W₀'s levels is off by 22.7%, and misses the limits too. On 7 more (alcohols, oxides of nitrogen and C2H2), which are too few to judge, the two are off by 12.5% and 20.6%, or 16.1% and 19.5% with a rough value for SiMe4.", "The rates, and the cross sections away from the peak, aren't checked.", "On 240 measured photoelectron bands up to 20 eV, of 50 small closed-shell molecules with no metal (matched in order), G₀W₀ is off by a mean of 0.24 eV (1.6%) and at most 1.0 eV, which passes the limit of 3% that was set beforehand. On 58 measured first bands of closed shells, many with heavy atoms, G₀W₀ is off by a mean of 0.15 eV (1.3%) and at most 0.5 eV, which passes the limit of 3% that was set beforehand. Radicals' aren't checked.", "On 16 measured polarisabilities (of hydrides, halides, three metallocenes and OsO4), ωB97M-V is off by a mean of 0.31 Å³ (3.6%), which passes the limit of 6% that was set beforehand, as do its trends. It had no case like this one, so this counts as unchecked."], "vertical_ionisation_energy_eV": {"ωB97M-V": 8.6, "PBE0-D3(BJ)": 8.57, "r²SCAN-D4": 8.62, "B2GP-PLYP-D3(BJ)": 8.56, "CCSD(T)": 8.55}, "Hartree–Fock_orbitals_[binding_eV,kinetic_eV,electrons]": [[9.1, 12.6, 1, "moved to the ionisation energy"], [11.0, 17.4, 2], [11.2, 16.8, 1], [11.6, 16.2, 1], [12.2, 15.9, 1], [12.7, 12.2, 1], [12.7, 15.6, 1], [13.3, 12.3, 1], [17.3, 9.4, 1], [18.5, 9.0, 1], [27.6, 12.7, 2]], "BEB_cross_section_Å²": {"10 eV": 0.218, "12 eV": 0.729, "15 eV": 2.38, "20 eV": 4.8, "30 eV": 7.56, "50 eV": 9.08, "70 eV": 8.96, "100 eV": 8.2, "200 eV": 5.95, "500 eV": 3.26, "1000 eV": 1.92}, "its_peak": {"eV": 56, "Å²": 9.13}, "BEB_rate_coefficient_for_Maxwellian_electrons_m³_per_s": {"kT = 2 eV": {"value": 4.3e-16, "with_the_methods'_highest_and_lowest_ionisation_energies": [4.3e-16, 4.4e-16]}, "kT = 3 eV": {"value": 3.1e-15, "with_the_methods'_highest_and_lowest_ionisation_energies": [3.1e-15, 3.1e-15]}, "kT = 5 eV": {"value": 1.8e-14, "with_the_methods'_highest_and_lowest_ionisation_energies": [1.8e-14, 1.8e-14]}, "kT = 10 eV": {"value": 7.9e-14, "with_the_methods'_highest_and_lowest_ionisation_energies": [7.9e-14, 7.9e-14]}}, "on_G₀W₀'s_levels": {"G₀W₀_levels_[binding_eV,kinetic_eV,electrons,make-up]": [[8.8, 12.8, 1, "51% Sn 5p"], [10.6, 17.7, 2, "86% Br 4p"], [10.8, 16.8, 1, "93% Br 4p"], [11.1, 16.3, 1, "86% Br 4p"], [11.9, 15.9, 1, "65% Br 4p"], [12.2, 15.8, 1, "63% Br 4p"], [12.3, 12.3, 1, "47% H 1s, 35% Sn 5p"], [12.7, 12.4, 1, "53% H 1s, 34% Sn 5p"], [16.4, 9.3, 1, "50% Sn 5s, 32% H 1s"], [17.0, 9.1, 1, "55% Sn 5s, 30% H 1s"], [23.8, 12.9, 2, "88% Br 4s"]], "BEB_cross_section_Å²": {"10 eV": 0.179, "12 eV": 0.85, "15 eV": 2.71, "20 eV": 5.31, "30 eV": 8.24, "50 eV": 9.77, "70 eV": 9.59, "100 eV": 8.73, "200 eV": 6.3, "500 eV": 3.43, "1000 eV": 2.02}, "its_peak": {"eV": 54, "Å²": 9.8}, "BEB_rate_coefficient_for_Maxwellian_electrons_m³_per_s": {"kT = 2 eV": 4.7e-16, "kT = 3 eV": 3.4e-15, "kT = 5 eV": 1.9e-14, "kT = 10 eV": 8.6e-14}, "agreement": "Its first level, at 8.78 eV, is 2% above ωB97M-V's vertical ionisation energy without its spin–orbit shift. Its peak is 7% above that on Hartree–Fock's levels, and its rate at kT = 3 eV is 11% above theirs."}, "in_ωB97M-V": {"dipole_moment_D": 2.23, "mean_polarisability_Å³": 9.93}, "atoms_in_ωB97X-D3(BJ)_Å": "Sn 0.000 0.000 0.000; H 1.450 0.792 0.459; H -0.820 0.865 -1.232; Br 0.692 -2.133 -1.035", "run_times": ["ωB97X-D3(BJ) relaxations of a neutral species, with its vibrations, and its single points in four functionals and with spin–orbit coupling, and its ions at that structure, its Hartree–Fock orbitals and its dipole in small fields, in PySCF (4 atoms): 189 s on 4 vCPUs (AMD EPYC).", "ωB97X-D3(BJ) single points of a neutral and its cation, with the neutral's Hartree–Fock orbitals and G0W0 levels, in PySCF (4 atoms): 39 s on 4 vCPUs (Intel Xeon)."]}